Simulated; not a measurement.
{"formula": "NbPt2Zn", "space_group": "P4/mmm", "property": "plasma frequency and Fermi velocity", "method": {"name": "r²SCAN", "program": "Our DFT code and BoltzTraP2 26.3.1", "known_error": "In our tests on 28 metals, its plasma frequencies missed the measured ones by 13% in the median and were mostly too high, most of all in the magnets Fe and FeSn, at 1.7 and 2.6 times the measured."}, "notes": ["BoltzTraP2 interpolated the bands from 288 irreducible k-points. The sums over the Fermi surface are at 300 K, without spin–orbit coupling. The plasma frequency is Drude's, unscreened. All electrons are taken to have one mean free path λ, which isn't calculated. Correlations that make electrons heavier are left out."], "values": {"plasma_frequency_eV": 5.71, "rms_fermi_velocity_1e5_m_per_s": 7.67, "resistivity_times_mean_free_path_1e-16_ohm_m2": 12.5, "lowest_plasma_frequency_eV": 5.69, "highest_plasma_frequency_eV": 5.76, "resistivity_times_mean_free_path_along_best_axis_1e-16_ohm_m2": 12.3, "resistivity_times_mean_free_path_along_worst_axis_1e-16_ohm_m2": 12.7}, "structure": {"cell": {"a": 2.842, "c": 7.508}, "sites": [["Nb", "1a", 0, 0, 0], ["Pt", "2h", 0.5, 0.5, 0.263], ["Zn", "1b", 0, 0, 0.5]], "relaxed_in": "r²SCAN", "starting_structure": "a calculated one from the Open Quantum Materials Database"}, "ground_state": {"method": "r²SCAN", "program": "our DFT code", "energy_above_hull_meV_per_atom": 0, "magnetic_order": "none"}, "repeats": [{"of": "a sum over the Fermi surface", "report": ["Fermi surface at 300 K, on the structure that our DFT code relaxed, by BoltzTraP2 on VASP's bands in r²SCAN without spin–orbit coupling.", "The plasma frequency is 5.69 eV in the ab plane and 5.76 along c, with a root mean square of 5.71. The root-mean-square velocity is 7.67 × 10⁵ m/s. On its own k-mesh and at 300 K, this sum has 0.32 states per eV and atom at the Fermi level.", "With one mean free path for all electrons, the resistivity times that path is 12.3 × 10⁻¹⁶ Ω m² in the ab plane and 12.7 along c, with a harmonic mean of 12.5.", "Each run chooses its own uniform k-mesh, which here has 3,072 points, so part of any difference from another run may be the mesh's."], "run_times": {"this_calculation": ["BoltzTraP2, band interpolation and Boltzmann transport, 2 runs (4 atoms, 6 bands): 8 s (126 irreducible k-points) and 10 s (288 irreducible k-points) on 4 vCPUs (AMD EPYC)."]}}], "notes_on_the_results": {"notes": ["The plasma frequency is 5.69 eV in the ab plane and 5.76 along c, with a root mean square of 5.71. On their own k-mesh, these sums have 0.32 states per eV and atom at the Fermi level.", "The resistivity times λ is 12.3 × 10⁻¹⁶ Ω m² in the ab plane and 12.7 along c, with a harmonic mean of 12.5."]}, "run_times": {"this_property": ["Our DFT code, r²SCAN single point with band energies, 3 runs (4 atoms, 726 k-points): from 10 s (bands at 126 k-points) to 13 s (bands at 288 k-points) on 4 vCPUs (AMD EPYC), summing to 35 s.", "BoltzTraP2, band interpolation and Boltzmann transport, 2 runs (4 atoms, 6 bands): 8 s (126 irreducible k-points) and 9 s (288 irreducible k-points) on 4 vCPUs (AMD EPYC).", "Together these used 3.5 vCPU-minutes."]}}